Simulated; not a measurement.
{"formula": "BaSrAg", "space_group": "I4mm", "property": "Bader charges", "method": {"name": "r²SCAN, with Bader's analysis of the density", "program": "our DFT code", "known_error": "In our tests on over 100 crystals, our DFT code's and VASP's mean charges of an element differed by 0.01 e in the median, and by about 0.3 e at most, in perchlorates, where our DFT code's match a calculation with all the electrons."}, "notes": ["A Bader charge is not an oxidation state: in a salt it's usually smaller, and in an alloy it also counts how the atoms share the space.", "Our own script averages the atoms' charges, and gives any maximum of the density on a bond between two like atoms of a non-metal or metalloid to those atoms.", "Electrons between the atoms, as in an electride, count as an atom's unless the density has a maximum there."], "caution": "The crystal's structure or ground state is in some doubt; see the notes after the results.", "structure": {"cell": {"a": 4.056, "c": 14.872}, "sites": [["Ba", "2a", 0, 0, 0], ["Sr", "2a", 0, 0, 0.2581], ["Ag", "2a", 0, 0, 0.6378]], "relaxed_in": "r²SCAN", "starting_structure": "a calculated one from the Alexandria database"}, "values": {"mean_charges_e": {"Ba": 0.83, "Sr": 0.76, "Ag": -1.59}, "mean_basin_volumes_Å3": {"Ba": 39.6, "Sr": 37.3, "Ag": 45.4}}, "ground_state": {"method": "r²SCAN", "program": "our DFT code", "energy_above_hull_meV_per_atom": 32, "magnetic_order": "ferromagnetic", "kind_of_order_is_decided_in_this_method": false}, "notes_on_the_results": {"notes": ["The remaining notes are on the crystal's structure and ground state.", "The magnetic order is undecided, since no order with opposed spins was tried. DFT often gives a metal weak moments that the real one lacks, so this one's may not be real."]}, "run_times": {"this_property": ["Our DFT code, r²SCAN single point with Bader charges, 2 runs (3 atoms, 1,728 k-points, spin-polarised): 2.0 to 2.4 min each on 4 vCPUs (AMD EPYC)."]}}